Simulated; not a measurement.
{"defect": "C in place of Si (an antisite)", "passivant": "H", "place": "6.8 Å into the 4H-SiC from interface 1, 4H-SiC(11-20) under nitrided SiO₂", "stack": "nitrided SiO₂ on 4H-SiC(11-20)", "series": ["H beside C on the Si site of 4H-SiC in a stack of nitrided SiO₂ on 4H-SiC(11-20), by its depth at interface 1, 4H-SiC(11-20) under nitrided SiO₂"], "model": "The clean cell has 251 atoms and is 10.7 × 10.1 Å in the plane. It repeats 15 Å of 4H-SiC and 12 Å of amorphous SiO₂, with no vacuum. In the plane the 4H-SiC has r²SCAN's lattice constant (a = 3.078 Å). The film is one small, fully bonded network of about 2.3 g/cm³, which stands in for the glass. Each face has seven Si–O and one C–Si bonds to the film, with six threefold N atoms in place of C. The cell is one of 48 networks that were annealed by switching bonds under a model of springs, with four H atoms on chosen sorts of site. The learned potential PET-MAD relaxed the lowest, and r²SCAN chose among eight for a low energy, a clean gap, a small field in the channel and a usual density. The cell was aged until 47 anneals and pushes with PET-MAD proposed nothing that r²SCAN put 0.01 eV lower. r²SCAN then relaxed its atoms and its period. A real interface has many local structures, and this is only one.", "method": "Plane-wave PAW DFT in our DFT code, with waves that fade out about a cutoff of 510 eV and end at 561, the one k-point (¼, ¼, ¼) and 0.01 eV of Gaussian smearing. The meta-GGA r²SCAN and the screened hybrid HSE06 each relaxed all the atoms, at a fixed lattice. The learned potential PET-MAD, which knows no charge, relaxed 50 starts of the bare defect and 72 with the passivant, and proposed their forms. Rough neutral single points, and then the relaxed states' orbitals, suggested which charges could be stable with the Fermi level between about -0.2 and 3.4 eV on HSE06's scale below. No charge past ±4 was tried, nor past ±2 in a cell that differs from the clean one only by an O atom or an added H. r²SCAN relaxed the likeliest forms, and any that were built by rule, with the charge +2, +1, 0, −1 or −2 when bare and +3, +2, +1, 0, −1, −2 or −3 with the passivant. In each charge that the bare defect or the passivated one held, it also relaxed any new form among the lowest two that another learned potential found from those forms and 32 or more distortions. For the bare and the passivated defect that search had two rounds, whose starts and forms are counted together, repeats included. The second had more and other distortions, and handed up to twice as many forms to r²SCAN. HSE06 relaxed the lowest of them, and further starts. Each charge's lowest state was then solved again with a free spin and a search for lower electronic states. A charge counts only if it stays at the defect, and its periodic images are removed by this study's own solution of Komsa and Pasquarello's model for layered dielectrics. The single points are only of the charges that HSE06 holds. So small a cell can't show a shallow level. A layer's band edges are calculated apart, in the same functional on a k-mesh, and lined up by the potential at its inner atoms. They are the bulk material's, and lack a thin layer's confinement, though a monolayer's are those of the lone sheet. A crystal's have r²SCAN's shift from spin–orbit coupling, which nothing else has, and a glass's lie in the tails of its bands. No energy has vibrations or temperature.", "known_errors": "Against 10 measured activation energies of H₂'s reaction with dangling bonds and of the H's loss, with zero-point terms, HSE06 was 0.35 eV off on average (16% of their size). That missed our marks, but beat predicting no change between like cases. The others' mean misses were: HISS 0.36 eV (17%), r²SCAN 0.39 eV (18%). At the Si and Ge of a channel, its barriers counted from H₂ in the gas were on average 0.33 eV too low (21%), and its energies to free an H atom 0.48 eV too high (18%). Some of the measured barriers count from H₂ dissolved in the oxide, which could move that first error by 0.1 eV (6%) either way. Those are all in Si, SiGe, SiC or SiO₂, and no other material's, passivant's or step's energy was checked. r²SCAN's anharmonic X–H stretches were on average 2.6% from 12 measured ones, some of them on free surfaces. That failed our check, as it did no better between like cases than predicting no change. Against 10 measured levels of dangling bonds at Si and SiC under SiO₂, HSE06 was 0.58 eV off on average (28% of the gap). That failed our check, as it did no better between like cases than predicting no change. On Si its +1/0 levels were on average 0.31 eV too low (28%), and its 0/−1 levels 0.13 eV too high (12%). On SiC those of a C adatom over a second-layer C, which may not be the measured centre, were 2.01 eV too high (62%). On the hollow site, which was tried afterwards, its +1/0 level was 0.43 eV too low (13%), and its 0/−1 level 0.92 eV too high (28%). Against 46 measured levels of main-group defects in bulk crystals, placed in the middle of such stacks' channels, HSE06 gave a value for 43, and was 0.13 eV off on average (7% of the gap). That missed our marks, but beat predicting no change between like cases. Against 24 measured levels of transition metals placed likewise, HSE06 was 0.18 eV off on average (13% of the gap). That passed our check. Against 9 measured levels in insulators, which are less surely assigned, HSE06 gave a value for 7, and was 0.54 eV off on average (8% of the insulator's calculated gap), mostly too low. That missed our marks, but beat predicting no change between like cases. Against 36 measured valence offsets at insulators, HSE06 was 0.73 eV off on average (36% of their size), mostly too low. That missed our marks, but beat predicting no change between like cases. HSE06's isotropic hyperfine couplings were a median of 22% from 9 measured ones. That missed our marks, but beat predicting no change between like cases. A 4×4 k-mesh moved r²SCAN's formation energies of seven defects by up to 0.03 eV (about 1%) in a stack on Si that is 12 Å wide, and a Si vacancy's by 0.18 eV (about 5%) in one of 11 Å. The search for forms had one round unless the method says two, and it can miss a lower one, above all in a glass. After one round, a harder search put some charge over 0.1 eV lower in r²SCAN in 18 of 70 random defects, by 0.55 eV on average (19% of those formation energies) and up to 1.3. After two, a third round did so in 8 of 50 others, by 0.47 eV on average (23% of those formation energies) and up to 1.0. A state with fewer than two unpaired electrons had our DFT code's light search for lower electronic states, and its standard one lowered none of 180 such states. In 139 defects, VASP's r²SCAN levels on the same structures differed by 0.02 eV on average (0.8% of the first layer's HSE06 gap). In 73 cases drawn at random, a wider search from another seed found a passivated form over 0.1 eV lower in r²SCAN for 21, by up to 3.44 eV (74% of its binding energy). In 69 cases, VASP's r²SCAN binding energy on the same structures differed by 0.03 eV on average (0.5%).", "notes": ["In HSE06's charge +1 and 0 the passivant isn't bonded to C252, as it is in the rest. A level between the two sorts moves the passivant, which may have a barrier.", "The lone interstitial: In HSE06's charge +1 it brings the new bond C82–H252. In HSE06's charge −1 it brings the new bonds Si69–H252, Si83–H252, Si95–H252 and Si101–H252.", "Bare: None of the other charges that were tried gave HSE06 a deep level in that range. This cell can't show a shallow level."], "conventions": "Edges, levels and orbitals count from each functional's own valence edge of 4H-SiC, where that layer comes nearest to the bare defect, though a lone interstitial inside that layer counts from the edge at its own place. A built-in field makes that edge vary with depth, which moves any energy that changes the charge. A binding energy is what it takes to remove the passivant, and a reaction energy is negative where passivation gives energy off. An energy at an edge or at mid-gap has the Fermi level there in 4H-SiC, and each defect in its lowest held charge. Atoms keep their numbers in the clean stack, added ones follow those, and z runs across the layers. Each near atom is at its periodic image nearest the defect, so a bond may cross the cell's edge. An IAO charge is an atom's charge in our DFT code's intrinsic atomic orbitals.", "band_edges_eV": {"HSE06": {"4H-SiC": {"valence": 0.0, "conduction": 3.13}, "amorphous SiO₂": {"valence": -2.54, "conduction": 4.94}}, "HISS": {"4H-SiC": {"valence": 0.0, "conduction": 3.67}, "amorphous SiO₂": {"valence": -2.92, "conduction": 5.62}}, "TASK": {"4H-SiC": {"valence": 0.0, "conduction": 2.96}, "amorphous SiO₂": {"valence": -2.37, "conduction": 6.13}}, "r²SCAN": {"4H-SiC": {"valence": 0.0, "conduction": 2.6}, "amorphous SiO₂": {"valence": -2.12, "conduction": 4.24}}, "G₀W₀ from HSE06, in the bulk crystal, on HSE06's scale, with no like correction to the defect's levels": {"known_error": "G₀W₀'s edges aren't shown to be better than the hybrids'. It has no vertex terms or vibrations, its gap of Si is 1.41 eV, or 26% over the 1.12 measured at room temperature, and a start from r²SCAN made seven crystals' gaps 6 to 15% narrower.", "4H-SiC": {"valence": -0.68, "conduction": 3.01}}}, "binding_energy_eV": {"against a free H atom": {"with both in charge 0": {"HSE06": 1.5, "HISS": 1.58, "r²SCAN": 1.7}, "at the valence edge": {"HSE06": 2.99, "HISS": 3.27, "r²SCAN": 2.81}, "at mid-gap": {"HSE06": 1.5, "HISS": 1.58, "r²SCAN": 1.7}, "at the conduction edge": {"HSE06": 2.0, "HISS": 2.2, "r²SCAN": 2.05}}, "against interstitial H, as found at one place 6.8 Å into the 4H-SiC": {"at the valence edge, where HSE06 gives that the charge +1": {"HSE06": 1.35, "r²SCAN": 1.54}, "at mid-gap, where HSE06 gives that the charge +1": {"HSE06": 1.42, "r²SCAN": 1.72}, "at the conduction edge, where HSE06 gives that the charge −1": {"HSE06": 0.83, "r²SCAN": 0.94}}}, "reaction_energy_at_mid-gap_eV": {"exchanging atoms with H₂ molecules": {"HSE06": 0.77, "HISS": 0.69, "r²SCAN": 0.64}}, "effect on the gap of 4H-SiC": {"bare, it is neutral across the gap; with the passivant, it has a deep level in the gap": ["HSE06", "HISS", "TASK", "r²SCAN"]}, "lowest_held_charges_as_the_Fermi_level_rises_through_that_gap": {"bare": {"HSE06": ["0"], "HISS": ["0"], "TASK": ["0"], "r²SCAN": ["0"]}, "passivated": {"HSE06": ["+1", "0", "−1"], "HISS": ["+1", "0", "−1"], "TASK": ["+1", "0", "−1"], "r²SCAN": ["+1", "0", "−1"]}}, "charge_transition_levels_eV": {"bare": "No deep level was found.", "passivated": {"+1/0": {"HSE06": 1.49, "HISS": 1.69, "TASK": 1.25, "r²SCAN": 1.12}, "0/−1": {"HSE06": 2.63, "HISS": 3.05, "TASK": 2.37, "r²SCAN": 2.25}}}, "agreement_of_the_functionals": {"spread_of_the_binding_energy_at_mid-gap": "0.20 eV, or 13% of HSE06's binding energy", "all_give_the_reaction_with_the_elements_one_sign": true}, "bare_at_mid-gap_in_HSE06": [{"charge": "0", "net_spin_moment_mu_B": 0, "atoms": [{"atom": "C252", "bonds_angstrom": {"C76": 1.649, "C108": 1.652, "C88": 1.662, "C96": 1.673}, "bond_angles_degrees": [108.9, 109.3, 109.4, 109.7, 109.8, 109.8], "iao_charge": 0.1}], "new_bonds_angstrom": {"C76–C252": 1.65, "C88–C252": 1.66, "C96–C252": 1.67, "C108–C252": 1.65}, "largest_move_of_a_host_atom_angstrom": {"within 5 Å": 0.23, "beyond": 0.07}, "included_correction_for_periodic_images_eV": 0.0}], "passivated_in_HSE06": [{"charge": "+1", "net_spin_moment_mu_B": 0, "atoms": [{"atom": "C252", "bonds_angstrom": {"C76": 1.519, "C88": 1.521, "C96": 1.534}, "bond_angles_degrees": [119.2, 119.7, 119.9], "iao_charge": 0.17}, {"atom": "H253", "bonds_angstrom": {"C108": 1.081}, "iao_charge": 0.18}], "new_bonds_angstrom": {"C76–C252": 1.52, "C88–C252": 1.52, "C96–C252": 1.53, "C108–H253": 1.08}, "largest_move_of_a_host_atom_angstrom": {"within 5 Å": 0.28, "beyond": 0.06}, "localised_orbitals": [{"eV": 1.77, "spin": "both", "filling": 0.0, "share_on_the_near_atoms": 0.78, "largest_shares": {"C252": 0.3, "C76": 0.06, "C88": 0.06, "C96": 0.05}}], "included_correction_for_periodic_images_eV": 0.06}, {"charge": "0", "net_spin_moment_mu_B": 1, "atoms": [{"atom": "C252", "bonds_angstrom": {"C76": 1.566, "C88": 1.566, "C96": 1.572}, "bond_angles_degrees": [119.3, 119.7, 120.3], "iao_charge": -0.04}, {"atom": "H253", "bonds_angstrom": {"C108": 1.095}, "iao_charge": 0.2}], "new_bonds_angstrom": {"C76–C252": 1.57, "C88–C252": 1.57, "C96–C252": 1.57, "C108–H253": 1.09}, "largest_move_of_a_host_atom_angstrom": {"within 5 Å": 0.26, "beyond": 0.07}, "hirshfeld_spins": {"C252": 0.43}, "hyperfine_couplings_MHz": [{"atom": "C252", "isotope": "C-13", "isotropic": 102.9, "principal_values": [40.8, 40.8, 227.1]}, {"atom": "Si77", "isotope": "Si-29", "isotropic": -63.1, "principal_values": [-70.3, -60.0, -59.0]}, {"atom": "Si63", "isotope": "Si-29", "isotropic": -50.8, "principal_values": [-57.2, -48.2, -47.1]}, {"atom": "H253", "isotope": "H-1", "isotropic": -32.2, "principal_values": [-55.9, -55.8, 15.1]}], "localised_orbitals": [{"eV": 1.23, "spin": "up", "filling": 1.0, "share_on_the_near_atoms": 0.78, "largest_shares": {"C252": 0.32, "C76": 0.06, "C88": 0.06, "C96": 0.06}}, {"eV": 3.05, "spin": "down", "filling": 0.0, "share_on_the_near_atoms": 0.69, "largest_shares": {"C252": 0.27, "H253": 0.05}}], "included_correction_for_periodic_images_eV": 0.0, "near_atoms_angstrom": {"H253": [0.4, -0.29, 0.65], "C252": [-0.4, 0.29, -0.65], "C76": [0.61, -0.43, -1.61], "C88": [-1.74, -0.43, -0.28], "C96": [-0.17, 1.79, -0.26], "C108": [0.92, -0.65, 1.55], "Si127": [-0.05, 0.05, 2.94], "Si101": [2.62, 0.05, 1.41], "Si107": [0.8, -2.5, 1.42], "Si69": [2.48, 0.1, -1.66], "Si75": [0.72, -2.38, -1.67], "Si109": [-2.7, 0.09, 1.31], "Si83": [1.62, 2.53, -0.17], "Si87": [-1.84, -2.38, -0.19], "Si111": [-0.99, 2.53, 1.33], "C94": [-0.11, -3.07, -0.14], "Si63": [-0.16, 0.12, -3.26], "Si77": [-2.8, 0.12, -1.75], "Si79": [-1.04, 2.61, -1.74]}}, {"charge": "−1", "net_spin_moment_mu_B": 0, "atoms": [{"atom": "C252", "bonds_angstrom": {"H253": 1.1, "C88": 1.615, "C76": 1.617, "C96": 1.623}, "bond_angles_degrees": [99.5, 100.1, 100.5, 116.7, 116.8, 117.6], "iao_charge": -0.17}, {"atom": "H253", "bonds_angstrom": {"C252": 1.1}, "iao_charge": 0.21}], "new_bonds_angstrom": {"C76–C252": 1.62, "C88–C252": 1.61, "C96–C252": 1.62, "C252–H253": 1.1}, "largest_move_of_a_host_atom_angstrom": {"within 5 Å": 0.42, "beyond": 0.1}, "localised_orbitals": [{"eV": 1.9, "spin": "both", "filling": 1.0, "share_on_the_near_atoms": 0.76, "largest_shares": {"C108": 0.35, "C252": 0.11, "H253": 0.1}}], "included_correction_for_periodic_images_eV": 0.05}], "hydrogen's_vibrations_in_r²SCAN": {"charge": "0", "stretches_with_only_that_bond's_atoms_moving_per_cm": [{"bond": "C108–H253", "length_angstrom": 1.1, "with_H": {"harmonic": 2774, "anharmonic_fundamental": 2472}, "with_D": {"harmonic": 2037, "anharmonic_fundamental": 1878}}], "harmonic_modes_of_its_H_with_all_other_atoms_held_per_cm": [924, 941, 2677], "their_zero_point_energy_eV": {"H": 0.282, "D": 0.199}}, "higher_forms_with_the_passivant": {"charge +1": {"r²SCAN": [{"eV_higher": 0.07, "net_spin_moment_mu_B": 0, "new_bonds_angstrom": {"C76–H253": 1.09, "C88–C252": 1.53, "C96–C252": 1.54, "C108–C252": 1.53}}, {"eV_higher": 0.22, "net_spin_moment_mu_B": 0, "new_bonds_angstrom": {"C76–C252": 1.53, "C88–C252": 1.54, "C96–H253": 1.09, "C108–C252": 1.54}}, {"eV_higher": 1.2, "net_spin_moment_mu_B": 0, "new_bonds_angstrom": {"C76–C252": 1.67, "Si77–H253": 1.69, "C88–C252": 1.64, "C88–H253": 1.11, "C96–C252": 1.69, "C108–C252": 1.63}, "broken_bonds_angstrom": {"Si77–C88": 2.44}}, {"eV_higher": 1.24, "net_spin_moment_mu_B": 0, "new_bonds_angstrom": {"C76–C252": 1.63, "C88–C252": 1.64, "C88–H253": 1.11, "C96–C252": 1.69, "C108–C252": 1.67, "Si109–H253": 1.68}, "broken_bonds_angstrom": {"C88–Si109": 2.45}}]}, "charge 0": {"r²SCAN": [{"eV_higher": 0.05, "net_spin_moment_mu_B": 1, "new_bonds_angstrom": {"C76–H253": 1.1, "C88–C252": 1.58, "C96–C252": 1.58, "C108–C252": 1.58}}, {"eV_higher": 0.26, "net_spin_moment_mu_B": 1, "new_bonds_angstrom": {"C76–C252": 1.57, "C88–C252": 1.58, "C96–H253": 1.12, "C108–C252": 1.57}}, {"eV_higher": 2.03, "net_spin_moment_mu_B": 1, "new_bonds_angstrom": {"C76–C252": 1.67, "Si77–H253": 1.8, "C88–C252": 1.6, "C88–H253": 1.09, "C96–C252": 1.7, "C108–C252": 1.63}, "broken_bonds_angstrom": {"Si77–C88": 2.86}}]}, "charge −1": {"r²SCAN": [{"eV_higher": 0.06, "net_spin_moment_mu_B": 0, "new_bonds_angstrom": {"C76–C252": 1.62, "C88–C252": 1.61, "C96–C252": 1.62, "C108–H253": 1.09}}, {"eV_higher": 0.11, "net_spin_moment_mu_B": 0, "new_bonds_angstrom": {"C76–H253": 1.09, "C88–C252": 1.62, "C96–C252": 1.61, "C108–C252": 1.62}}, {"eV_higher": 0.21, "net_spin_moment_mu_B": 0, "new_bonds_angstrom": {"C76–C252": 1.61, "C88–C252": 1.62, "C108–C252": 1.62, "C252–H253": 1.08}}, {"eV_higher": 1.17, "net_spin_moment_mu_B": 0, "new_bonds_angstrom": {"C76–C252": 1.64, "C88–C252": 1.69, "C96–C252": 1.7, "C108–C252": 1.68, "Si109–H253": 1.7, "Si111–H253": 1.68, "Si127–H253": 1.7}}]}}, "charges_tried_and_not_held_with_the_passivant": {"r²SCAN": {"+3": "a hole lay in the stack's own filled states, wholly or in part", "+2": "a hole lay in the stack's own filled states, wholly or in part", "−2": "an electron lay in the stack's own empty states, wholly or in part", "−3": "an electron lay in the stack's own empty states, wholly or in part"}}, "run_times": ["r²SCAN relaxation in our DFT code, 52 runs (251 to 252 atoms): 35 to 452 s each on 16 vCPUs (AMD EPYC, AMD EPYC 9755, Intel Xeon, Intel Xeon 6975P-C).", "search of the defect's forms with the learned potential PET-MAD, 6 runs (251 to 252 atoms): 211 to 793 s each on 16 vCPUs (AMD EPYC, Intel Xeon).", "r²SCAN single point with a search for lower states in our DFT code, 8 runs (251 to 252 atoms): 76 to 427 s each on 16 vCPUs (AMD EPYC, Intel Xeon).", "r²SCAN rough single points on the proposed forms in our DFT code, 20 runs (251 to 252 atoms): 17 to 167 s each on 16 vCPUs (AMD EPYC, Intel Xeon, Intel Xeon 6975P-C).", "relaxations with a learned potential, and not DFT, 18 runs (251 to 252 atoms): 4 to 16 s each on one shared H100.", "HSE06 relaxation in our DFT code, 4 runs (251 atoms): 246 to 807 s each on 16 vCPUs (AMD EPYC, Intel Xeon, Intel Xeon 6975P-C).", "HSE06 single point with a search for lower states in our DFT code, 4 runs (251 to 252 atoms): 25 to 33 s each on one H200.", "HSE06 single point with a search for lower states in our DFT code (251 atoms): 1,014 s on 16 vCPUs (Intel Xeon 6975P-C).", "HISS single point with a search for lower states in our DFT code (251 atoms): 1,361 s on 16 vCPUs (Intel Xeon).", "HISS single point with a search for lower states in our DFT code (251 atoms): 45 s on one H200.", "TASK single point with a search for lower states in our DFT code, 2 runs (251 atoms): 71 to 78 s each on 16 vCPUs (AMD EPYC).", "r²SCAN relaxation in our DFT code, 35 runs (252 atoms): 9 to 18 s each on one H100.", "r²SCAN single point with a search for lower states in our DFT code, 4 runs (252 atoms): 10 to 12 s each on one H100.", "HSE06 relaxation in our DFT code, 5 runs (252 atoms): 13 to 21 s each on one H100.", "HSE06 single point with a search for lower states in our DFT code, 3 runs (252 atoms): 27 to 29 s each on one H100.", "HISS single point with a search for lower states in our DFT code, 3 runs (252 atoms): 40 to 42 s each on one H100.", "TASK single point with a search for lower states in our DFT code, 3 runs (252 atoms): 10 to 15 s each on one H100.", "r²SCAN displacements of hydrogen in our DFT code (252 atoms): 928 s on 16 vCPUs (Intel Xeon 6975P-C).", "HSE06 relaxation in our DFT code, 4 runs (252 atoms): 14 to 22 s each on one H200."]}